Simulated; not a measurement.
{"formula": "Fe3O4", "space_group": "Fd-3m", "property": "the optical frequencies, with the atoms that move in each", "method": {"name": "lattice dynamics at Γ, starting from the crystal as relaxed in BEEF-vdW", "program": "VASP 6.6.1", "run_in": "BEEF-vdW", "as_run": ["VASP calculated the vibrations at Γ from displacements in BEEF-vdW, for the relaxed crystal, in its magnetic order."], "in_general": "The harmonic frequencies at the zone centre of the primitive cell are calculated in the ground state's own method and magnetic order, for a metal or an insulator. They leave out the longitudinal shift, anharmonicity and the rest of the zone, so they can't show that a crystal is stable. Against 15 or more crystals' measurements, r²SCAN's and HSE06's highest frequency was typically 2 or 3% off, more if soft. Our DFT code gives the force constants, or VASP the forces on displaced atoms, from which our own scripts take them. The scripts impose the crystal's symmetry and the acoustic sum rule, and find the modes.", "caveats": ["The ground state's runs didn't search the filling of the open d or f shell, so a state of lower energy, perhaps with a gap, may have been missed."]}, "notes": ["VASP calculated the vibrations at Γ from displacements in BEEF-vdW, for the relaxed crystal, in its magnetic order."], "values": {"lowest_optical_vibration_at_Γ_in_cm⁻¹": 132, "highest_vibration_at_Γ_without_the_longitudinal_shift_in_cm⁻¹": 594}, "structure": {"origin_choice": 2, "cell": {"a": 8.451}, "sites": [["Fe", "8a", 0.125, 0.125, 0.125], ["Fe", "16d", 0.5, 0.5, 0.5], ["O", "32e", 0.2546, 0.2546, 0.2546]], "relaxed_in": "BEEF-vdW", "starting_structure": "a measured one from the Crystallography Open Database"}, "notes_on_the_results": {"notes": ["Optical vibrations at Γ in cm⁻¹, each with the element that has the largest share of its kinetic energy: 132 (×3, 94% Fe), 161 (×3, 90% Fe), 173 (×2, 100% Fe), 194 (×3, 76% Fe), 239 (×2, 100% O), 260 (×3, 100% O), 282 (97% Fe), 304 (×3, 75% O), 320 (×3, 99% Fe), 336 (×3, 94% O), 400 (×3, 87% O), 419 (×2, 100% O), 493 (×3, 89% O), 512 (×3, 87% O), 589 (100% O), 594 (97% O).", "Each element's frequency in cm⁻¹, if one of its atoms moved in every primitive cell, all in step, with the other atoms held, as a root mean square over sites and directions: Fe 235 and O 391. The root mean square of all the frequencies at Γ, with the three acoustic ones as zero, is 333 cm⁻¹."]}, "run_times": {"this_calculation": ["VASP, BEEF-vdW forces in one displaced cell for Γ phonons, 6 runs (14 atoms, 9×9×9 k-mesh, spin-polarised): 18 to 43 min each on 16 vCPUs (AMD EPYC), summing to 3.0 h."]}}